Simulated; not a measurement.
{"formula": "MgZn3Al12", "space_group": "P4/mmm", "property": "Bader charges", "method": {"name": "r²SCAN, with Bader's analysis of the density", "program": "our DFT code", "known_error": "In our tests on over 100 crystals, our DFT code's and VASP's mean charges of an element differed by 0.01 e in the median, and by about 0.3 e at most, in perchlorates, where our DFT code's match a calculation with all the electrons."}, "notes": ["Sites are numbered by element in the order of the structure's list, and are given only where an element's atoms differ by 0.05 e or more.", "A Bader charge is not an oxidation state: in a salt it's usually smaller, and in an alloy it also counts how the atoms share the space.", "Our own script averages the atoms' charges, and gives any maximum of the density on a bond between two like atoms of a non-metal or metalloid to those atoms.", "Electrons between the atoms, as in an electride, count as an atom's unless the density has a maximum there."], "structure": {"cell": {"a": 4.004, "c": 16.051}, "sites": [["Mg", "1a", 0, 0, 0], ["Zn", "1b", 0, 0, 0.5], ["Zn", "2g", 0, 0, 0.2532], ["Al", "1c", 0.5, 0.5, 0], ["Al", "1d", 0.5, 0.5, 0.5], ["Al", "2h", 0.5, 0.5, 0.2534], ["Al", "4i", 0, 0.5, 0.1299], ["Al", "4i", 0, 0.5, 0.3768]], "relaxed_in": "r²SCAN", "starting_structure": "a calculated one from the Alexandria database"}, "values": {"mean_charges_e": {"Mg": 1.55, "Zn": -0.57, "Al": 0.01}, "charges_of_unlike_sites_e": {"Al1": -0.47, "Al2": 0.17, "Al3": 0.14, "Al4": -0.16, "Al5": 0.21}, "mean_basin_volumes_Å3": {"Mg": 5.7, "Zn": 17.3, "Al": 16.6}}, "ground_state": {"method": "r²SCAN", "program": "our DFT code", "energy_above_hull_meV_per_atom": 71, "magnetic_order": "none"}, "run_times": {"this_property": ["Our DFT code, r²SCAN single point with Bader charges (16 atoms, 864 k-points): 8 s on 16 vCPUs (AMD EPYC)."]}}